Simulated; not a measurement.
{"formula": "Sr2PdH4", "space_group": "Pnma", "property": "spin–orbit splittings at the band edges", "method": {"name": "r²SCAN with spin–orbit coupling", "program": "dft", "known_error": "In our tests on 11 semiconductors with no atom heavier than tellurium, r²SCAN's split-off energies were typically 5% under the measured ones (in Carrier and Wei, arXiv:cond-mat/0403409), while its gaps are usually too narrow, and its spin splittings have had only one test against measurement (Sakano et al., arXiv:1205.3005)."}, "notes": ["The bands, and so the gap, were made self-consistent with spin–orbit coupling, with no atom moved.", "The crystal has an inversion, which with time reversal keeps every level twofold, so no band's spins are split.", "Coordinates of k are in the reciprocal axes of the conventional cell.", "The remaining notes are on the crystal's structure and ground state.", "The gap in r²SCAN is typically 20 to 30% too narrow, by our tests."], "values": {"r²SCAN_gap_without_the_coupling_eV": 2.07, "r²SCAN_gap_with_the_coupling_eV": 2.07, "valence_top_at": "near k = (0, 0.19, 0)", "conduction_bottom_at": "near k = (0, 0.42, 0)", "valence_spin_splitting_meV": 0, "valence_spin_splitting_coefficient_α_eV_Å": 0, "conduction_spin_splitting_meV": 0, "conduction_spin_splitting_coefficient_α_eV_Å": 0}, "structure": {"cell": {"a": 7.614, "b": 5.49, "c": 9.693}, "sites": [["Sr", "4c", 0.0102, 0.25, 0.1689], ["Sr", "4c", 0.3502, 0.25, 0.9081], ["Pd", "4c", 0.2602, 0.25, 0.5835], ["H", "4c", 0.1766, 0.25, 0.4107], ["H", "4c", 0.4908, 0.25, 0.6013], ["H", "8d", 0.1751, 0.5162, 0.6571]], "relaxed_in": "r²SCAN", "starting_structure": "a calculated one from the Materials Project"}, "ground_state": {"method": "r²SCAN", "program": "dft", "energy_above_hull_meV_per_atom": 0, "magnetic_order": "none"}, "notes_on_the_results": {"notes": ["Without the coupling, neither edge is a threefold level that lies clear of the other bands, so no split-off energy is given."]}, "run_times": {"this_property": ["r²SCAN+SOC single point with band energies (28 atoms, 24 k-points, with a search for the band edges over many further k-points): 24 s on 16 vCPUs (AMD EPYC)."]}}